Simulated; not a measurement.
{"formula": "AgScSbS4", "space_group": "Imma", "property": "orbital make-up of the electronic states", "method": {"name": "r²SCAN, with Löwdin's projections of the states", "program": "our DFT code", "known_error": "In our tests on 61 crystals, our DFT code and VASP agreed within 0.05 eV on a centre and 1 point on a share nine times in ten, but another choice of orbitals often changes a share by 10 to 60% of itself, and typically moves a centre by 0.1 eV, or by 0.3 for an early metal's d and 0.7 for a metal's p."}, "notes": ["Our DFT code projects the states on free atoms' orbitals, made orthogonal by Löwdin's method, and our own script averages over energy, so counts and shares are approximate.", "A shell's centre is the mean energy of the middle 80% of its filled states, over all its element's atoms, and its marks are the means around their 10% and 90% points. Its count includes its share of the bonds, so a formally empty shell has one too.", "Energies are from the Fermi level, and states are counted down to −12 eV, or −17 for Sc 3d, Sb 5s, Sb 5p and S 3p. A shell may have gaps between its marks, so its centre is a mean and needn't be a level. Weight in a distant band can pull a mark far out, and the centre too.", "Densities of states are of both spins, and are converged to about 5%, except beside narrow peaks and in dips. Those at the Fermi level are averaged over about 0.1 eV, so beside a steep edge they take in its tail.", "The rest of the states lies in shells that aren't named, such as most elements' outer s, or in no orbital, as between the atoms. Most metals' empty p shells aren't projected on, so their neighbours' counts and shares take in part of that weight.", "The d shell of Sc is wide enough to take in part of the neighbours' states, so its weight in the filled states and at the Fermi level can be too high.", "These states are calculated without spin–orbit coupling, which would split Sb 5p."], "values": {"filled_shells": {"Ag 4d": {"electrons_per_atom": 9.8, "centre_eV": -3.38, "lower_mark_eV": -4.6, "upper_mark_eV": -1.5}, "Sc 3d": {"electrons_per_atom": 1.6, "centre_eV": null, "lower_mark_eV": null, "upper_mark_eV": -0.7}, "Sb 5s": {"electrons_per_atom": 1.7, "centre_eV": -9.21, "lower_mark_eV": -14.4, "upper_mark_eV": -1.3}, "Sb 5p": {"electrons_per_atom": 2.3, "centre_eV": null, "lower_mark_eV": null, "upper_mark_eV": -2.9}, "S 3p": {"electrons_per_atom": 4.7, "centre_eV": -3.04, "lower_mark_eV": -5.3, "upper_mark_eV": -1.1}}, "states_at_the_fermi_level_per_eV_per_atom": 0.3, "mean_states_per_eV_per_atom_in_ranges_from_the_fermi_level": {"−1.5 to 0 eV": 0.49, "−0.3 to 0 eV": 0.3, "0 to 0.3 eV": 0.32, "0 to 1.5 eV": 0.095}, "shares_at_the_fermi_level_percent": {"S 3p": 56, "Sb 5s": 21, "Sc 3d": 15, "Ag 4d": 4, "Sb 5p": 1, "the rest": 3}, "states_at_the_fermi_level_per_eV_per_atom_of_its_element": {"Ag 4d": 0.087, "Sc 3d": 0.31, "Sb 5s": 0.44, "Sb 5p": 0.028, "S 3p": 0.3}}, "structure": {"cell": {"a": 7.579, "b": 7.683, "c": 10.898}, "sites": [["Ag", "4e", 0, 0.25, 0.6376], ["Sc", "4c", 0.25, 0.25, 0.25], ["Sb", "4a", 0, 0, 0], ["S", "8h", 0, 0.0217, 0.2385], ["S", "8i", 0.2423, 0.25, 0.0114]], "relaxed_in": "r²SCAN", "starting_structure": "a calculated one from the Alexandria database"}, "ground_state": {"method": "r²SCAN", "program": "our DFT code", "energy_above_hull_meV_per_atom": 23, "magnetic_order": "none"}, "notes_on_the_results": {"notes": ["Part of Sc 3d lies far down, among the s bands, which pull its lower mark down to −10.1 eV, and can pull its centre too, which comes out at −3.14 eV, so neither is given as a value.", "Part of Sb 5p lies far down, among the s bands, which pull its lower mark down to −13.2 eV, and can pull its centre too, which comes out at −5.92 eV, so neither is given as a value.", "Within 1.5 eV of the Fermi level the density of states, per eV and atom and averaged over about 0.1 eV, is highest (1.02) at −1.25 eV. It stays above half of that from −1.43 to −0.78 eV. Within 1.5 eV of the Fermi level it is lowest (0.000) at +1.20 eV."]}, "run_times": {"this_property": ["Our DFT code, r²SCAN single point with density of states (14 atoms, 7×7×7 k-mesh, 12×12×12 k-mesh for the density of states): 40 s on 16 vCPUs (AMD EPYC)."]}}